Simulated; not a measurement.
{"formula": "Rb2AgMoBr6", "space_group": "R-3m", "property": "relaxed structure and formation energy", "method": {"name": "r²SCAN+U+rVV10 (U = 2.7 eV on Mo)", "program": "dft", "known_error": "On oxides and halides with a U in our tests, it missed measured formation enthalpies by 0.03 eV per atom and volumes by 2% on average. Its competing phases and elements may have used any of our builds. Put on one zero, their energies agreed within 0.13 meV per atom in nine of ten, but about one magnetic run in fifty ended in another state."}, "notes": ["A learned potential took the relaxation's first steps, and DFT finished it. No distortion of lower symmetry was looked for, except any that an order of spins or orbitals brings, so the crystal may be unstable against one.", "The hull is built from a list of measured and predicted phases of these elements, in the same method. Most of those were relaxed by a learned potential and then loosely by DFT, which in a few left the potential's cell as it was.", "The energies of the metals with a U, and of O₂, F₂ and Cl₂, each have a shift that is fitted to measured formation enthalpies.", "A label such as Rb1 counts that element's sites, in the structure's order.", "The formation energy is relative to bcc Rb, fcc Ag, Mo's fitted energy and solid Br₂.", "Its gap is called direct or indirect in the zone of the magnetic cell, which is twice as large as the crystal's primitive cell and folds its bands.", "r²SCAN+U+rVV10 can choose the wrong magnetic order, or give one to a crystal that really has none."], "caution": "Some of these results are doubtful; see the notes after them.", "structure": {"cell": {"a": 7.522, "c": 38.529}, "sites": [["Rb", "6c", 0, 0, 0.1239], ["Rb", "6c", 0, 0, 0.2961], ["Ag", "6c", 0, 0, 0.4161], ["Mo", "3a", 0, 0, 0], ["Mo", "3b", 0, 0, 0.5], ["Br", "18h", 0.1625, 0.8375, 0.0397], ["Br", "18h", 0.168, 0.832, 0.4617]], "relaxed_in": "r²SCAN+U+rVV10 (U = 2.7 eV on Mo)", "before_relaxation": {"source": "a calculated one from the Alexandria database", "space_group": "R-3m", "cell": {"a": 7.673, "c": 39.579}, "sites": [["Rb", "6c", 0, 0, 0.1237], ["Rb", "6c", 0, 0, 0.2993], ["Ag", "6c", 0, 0, 0.4155], ["Mo", "3a", 0, 0, 0], ["Mo", "3b", 0, 0, 0.5], ["Br", "18h", 0.1602, 0.8398, 0.0388], ["Br", "18h", 0.1631, 0.8369, 0.4622]]}}, "values": {"formation_energy_eV_per_atom": -1.261, "energy_above_hull_meV_per_atom": 10, "band_gap_eV": 2.42, "gap_is_direct": false, "least_direct_gap_eV": 2.45, "density_g_per_cm3": 4.51, "volume_Å3_per_atom": 31.46, "magnetic_order": "antiferromagnetic", "kind_of_order_is_decided_in_this_method": true, "net_moment_μB_per_formula_unit": 0.0, "dimensions_of_bonding": 3, "is_polar": false, "nearest_neighbours_Å": {"Mo–Br": 2.61, "Ag–Br": 2.78, "Rb–Br": 3.71}, "neighbours": {"Rb1": "12 Br (6 at 3.76, 3 at 3.80 and 3 at 3.87 Å) [RbBr₁₂ anticuboctahedron]", "Rb2": "12 Br (3 at 3.71, 6 at 3.76 and 3 at 4.12 Å) [RbBr₁₂ cuboctahedron]", "Ag": "6 Br (3 at 2.78 and 3 at 2.81 Å) and 1 Mo at 3.23 Å [AgBr₆ octahedron, angles 85 to 94°]", "Mo1": "6 Br at 2.61 Å [MoBr₆ octahedron]", "Mo2": "6 Br at 2.64 Å and 2 Ag at 3.23 Å [MoBr₆ octahedron]", "Br1 and Br2": "1 Mo at 2.61 to 2.64 Å, 1 Ag at 2.78 to 2.81 Å (Mo–Br–Ag 73 to 179°) and 4 Rb at 3.71 to 4.12 Å"}, "lowest_mixture_of_other_formulas": [{"formula": "Rb3Mo2Br9", "space_group": "P6_3/mmc", "share_of_atoms": 0.7, "formation_energy_eV_per_atom": -1.406, "structure_is_from": "the Materials Project"}, {"formula": "AgBr", "space_group": "Fm-3m", "share_of_atoms": 0.15, "formation_energy_eV_per_atom": -0.436, "structure_is_from": "the Materials Project"}, {"formula": "Rb2AgBr3", "space_group": "Pnma", "share_of_atoms": 0.15, "formation_energy_eV_per_atom": -1.481, "structure_is_from": "the Materials Project"}], "energy_above_that_mixture_meV_per_atom": 10}, "notes_on_the_results": {"notes": ["Through its 6 Br, Ag shares a face with 1 Mo, and corners with 3 Mo. Through its 6 Br, Mo1 shares corners with 6 Ag. Through its 6 Br, Mo2 shares faces with 2 Ag. That count leaves out Rb.", "Another structure of this formula, one from the Materials Project in space group Fm-3m, lies 8 meV per atom above the crystal.", "Occupations of the d shells' natural orbitals, out of 1 for each spin, with U = 2.7 eV on Mo: Mo1, majority 0.99 × 3, 0.40 × 2 and minority 0.30 × 2, 0.09 × 3; Mo2, majority 0.99 × 3, 0.39 × 2 and minority 0.30 × 2, 0.10, 0.09 × 2.", "The gap in r²SCAN+U+rVV10 may be too narrow, but a U on Mo or W can also open a gap in a crystal that is really a metal."]}, "run_times": {"relaxation_and_ground_state": ["The learned potential PET-MAD, first guess at the structure, which DFT may not use (20 atoms): 18 s on 4 vCPUs (Intel Xeon).", "r²SCAN+U+rVV10 single point, 3 runs (20 atoms, spin-polarised): from 17 s (16 k-points, light settings) to 40 s (25 k-points) on 4 vCPUs (Intel Xeon), summing to 82 s.", "r²SCAN+U+rVV10 single point, 7 runs (spin-polarised): from 10 s (20 atoms, 32 k-points, light settings) to 46 s (40 atoms, 32 k-points) on 16 vCPUs, summing to 2.7 min.", "r²SCAN+U+rVV10 relaxation (20 atoms, 25 k-points, spin-polarised, 6 steps): 17 s on 16 vCPUs (Intel Xeon).", "r²SCAN+U+rVV10 single point (20 atoms, 16 k-points, light settings): 51 s on 4 vCPUs (Intel Xeon).", "r²SCAN+U+rVV10 single point with band energies, 2 runs (40 atoms, 32 k-points, spin-polarised): 41 s (bands at 28 k-points) and 3.2 min (bands at 54 k-points) on 16 vCPUs.", "Together these used 2.0 vCPU-hours."]}}